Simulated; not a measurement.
{"reaction": "SiMe3(NMe2) + H2O → SiMe2(NMe2)(OH) + CH4", "what": "Exchange of Me in (dimethylamino)trimethylsilane (DMATMS) with H2O, in the gas", "ligands": {"Me": "methyl", "NMe2": "dimethylamido", "OH": "hydroxo"}, "about": "Each species is calculated as one uncharged molecule in vacuum, in its lowest form found, whatever its form in a real solid, liquid or vapour. Molecules are chosen to fill series, and some have never been made.", "series": ["Exchange of Me in SiMe3Z with H2O, in the gas", "Exchange of Me in SiMe3(NMe2) with a co-reactant, in the gas"], "method": {"program": "The DFT code, in Gaussian basis sets, with all electrons and scalar relativity (X2C).", "structures": "Shapes, conformers and spins were searched with the learned potential OrbMol-v2. The lowest few of each spin were then relaxed in PBE0-D3(BJ), which also gave the harmonic vibrations. That used x2c-TZVPPall on C and H, and the energies' basis on other atoms.", "energies": "Single points on those structures, each with a search for lower electronic states, in x2c-TZVPPall (quadruple zeta from K on) with added diffuse functions, and with no counterpoise correction. Open shells are unrestricted, and so is a singlet where that lowers it. Each species has the spin that is lowest in ωB97M-V, which is the main method. ωB97M(2) is a double hybrid.", "CCSD(T)": "On restricted Hartree–Fock orbitals, in x2c-TZVPPall, plus MP2's change on going to x2c-QZVPPall with added diffuse functions. Hf to Hg instead have cc-pwCVTZ-PP and cc-pwCVQZ-PP, with core potentials. The valence is correlated, with any shells just under it, and the rest is frozen. It isn't extrapolated to a complete basis.", "thermal_terms": "An ideal gas at 1 bar, of rigid rotors with PBE0-D3(BJ)'s unscaled harmonic vibrations. The entropy of modes under about 100 cm⁻¹ is damped by Grimme's formula. Only one conformer counts, so entropies and free energies of floppy molecules are rough. All the methods share these terms, and the spin–orbit shift.", "charges_and_bond_orders": "Intrinsic charges and spin populations come from the DFT code's own form of intrinsic atomic orbitals, and bond orders are Wiberg–Mayer indices in similar orbitals.", "spin_orbit_coupling": "Only degenerate radicals' first-order lowering is counted, from their PBE0 orbitals, or for a free atom from the DFT code's built-in PBE atom."}, "check_against_measurements": "On 30 measured exchange enthalpies (nearly all the mean, per ligand, of replacing all of a centre's halides, methyls or hydrides with HF or water), ωB97M-V is off by a mean of 5 kJ/mol (11%), and passes the marks that were set beforehand. Its changes between like molecules are 19% off, and 58 of the 58 clear ones have the right sign. The other methods' mean errors are PBE0-D3(BJ) 15% on 32, r²SCAN-D4 10% on 32, ωB97M(2) 9.7%, CCSD(T) 7.6%. Cases that the two ωB97M functionals were probably fitted to don't count for those.", "check_of_the_search": "Of 139 random reactions that were searched again, with 2.5 times the effort and other random starts, 0 of 263 species and 2 of 32 saddles came out over 4 kJ/mol lower. The largest fall in a barrier was 41 kJ/mol (13%). The reaction enthalpies moved by a mean of 0.1 kJ/mol (0.04%). That leaves out 1 whose repeat hadn't ended.", "products_less_reactants": {"enthalpy_at_298_K_kJ_per_mol": {"ωB97M-V": -112.4, "PBE0-D3(BJ)": -105.7, "r²SCAN-D4": -116.5, "ωB97M(2)": -113.3, "CCSD(T)": -113.5}, "agreement": "The 5 values agree on its sign. They span 11 kJ/mol, or 10% of ωB97M-V's.", "its_parts_kJ_per_mol": {"ωB97M-V electronic energy": -113.9, "spin–orbit shift": 0.0, "PBE0-D3(BJ) zero-point energy": 3.0, "heating to 298 K": -1.5}, "PBE0-D3(BJ)_entropy_at_298_K_J_per_mol_K": -9, "ωB97M-V_Gibbs_energy_at_1_bar_kJ_per_mol": {"298 K": -110, "500 K": -108, "700 K": -106}, "D3(BJ)_dispersion's_part_of_PBE0's_value_kJ_per_mol": 4.1}, "barrier": {"path": "One step, in the reactant's spin, in which one molecule of the co-reactant binds to the centre, and passes a hydrogen to the leaving ligand's donor atom. No other mechanism was searched, and one may be faster. Any complex of the two reactants isn't calculated here. Where a Lewis acid meets a base such as NH3 or H2O, the barrier from their complex can be higher by 100 kJ/mol or more.", "search": "It's the lowest found in 24 tries with the learned potential OrbMol-v2, refined in PBE0-D3(BJ). Only the potential's own saddle, which lies close by, was followed downhill to both sides.", "check_against_measurements": "This kind of step is unchecked, as the check had no such case. A check on 9 measured activation energies (of β-hydride elimination from alkyls of B, Al and Ga, and of the decay of SiH4, Si2H6 and GeH4) missed its marks, as only 5 gave a saddle in PBE0. With ωB97M-V added for such saddles, 9 of the same cases give one, and ωB97M-V is off by a mean of 10 kJ/mol (6.3%), and most on Si2H6, whose saddle lies under its products. Its changes between like molecules are 83% off, and too few are clear for a verdict.", "from_the_separate_reactants_to_the_saddle_without_tunnelling": {"enthalpy_at_298_K_kJ_per_mol": {"ωB97M-V": 180.4, "PBE0-D3(BJ)": 173.8, "r²SCAN-D4": 163.9, "ωB97M(2)": 186.8, "CCSD(T)": 188.8}, "agreement": "The 5 values agree on its sign. They span 25 kJ/mol, or 14% of ωB97M-V's.", "its_parts_kJ_per_mol": {"ωB97M-V electronic energy": 187.5, "spin–orbit shift": 0.0, "PBE0-D3(BJ) zero-point energy": 0.3, "heating to 298 K": -7.5}, "PBE0-D3(BJ)_entropy_at_298_K_J_per_mol_K": -172, "ωB97M-V_Gibbs_energy_at_1_bar_kJ_per_mol": {"298 K": 232, "500 K": 266, "700 K": 299}, "D3(BJ)_dispersion's_part_of_PBE0's_value_kJ_per_mol": -10.8}, "saddle_in_PBE0-D3(BJ)": {"imaginary_wavenumber_cm⁻¹": 1197, "breaking": [{"bond": "O–H", "length_Å": 1.244, "order": 0.35}, {"bond": "Si–C", "length_Å": 2.259, "order": 0.36}], "forming": [{"bond": "C–H", "length_Å": 1.341, "order": 0.43}, {"bond": "Si–O", "length_Å": 2.0, "order": 0.35}], "moving_hydrogen's_intrinsic_charge_e": 0.3, "centre's_intrinsic_charge_e": 1.36, "atoms_Å": "Si 0.000 0.000 0.000; C 0.935 -1.480 -0.647; H 1.983 -1.361 -0.370; H 0.557 -2.420 -0.248; H 0.907 -1.521 -1.738; C 0.462 0.778 1.645; H 1.548 0.728 1.755; H 0.004 0.262 2.488; H 0.179 1.833 1.698; C -1.078 1.217 -1.568; H -1.490 0.358 -2.096; H -1.833 1.646 -0.910; H -0.860 1.973 -2.336; C -2.210 -1.645 -0.468; N -1.564 -0.699 0.404; C -2.540 0.029 1.173; H -1.482 -2.183 -1.075; H -2.929 -1.166 -1.152; H -2.770 -2.386 0.114; H -3.125 -0.655 1.801; H -3.260 0.571 0.537; H -2.066 0.756 1.831; O 1.387 1.142 -0.878; H 0.229 1.327 -1.293; H 1.685 1.870 -0.329"}}, "rates": {"method": "Transition-state theory for this one path, with no tunnelling or recrossing, for a free precursor molecule in 100 Pa of the co-reactant. It's capped where the step or its reverse would outrun the collisions of hard spheres 5 Å across. Where the two bind by over about 90 kJ/mol, most of the precursor can be held as their complex, and reacts more slowly than this. It's the forward rate alone, in the high-pressure limit, so a small molecule at a reactor's pressure can be far slower, and a surface far faster. The rates aren't checked against measurements, and an error of 10 kJ/mol changes one 8-fold at 300 °C. The methods share their entropies, whose error can be tenfold too, and isn't in the spread.", "200 °C": {"log10_of_the_rate_per_s": {"ωB97M-V": -18.9, "PBE0-D3(BJ)": -18.1, "r²SCAN-D4": -17.0, "ωB97M(2)": -19.6, "CCSD(T)": -19.8}, "spread_across_methods_in_powers_of_ten": 2.7, "in_ωB97M-V": {"set_by": "the saddle", "ΔH_kJ_per_mol": 180, "log10_of_the_prefactor_of_exp(−ΔH/RT)_per_s": 1.1}}, "300 °C": {"log10_of_the_rate_per_s": {"ωB97M-V": -15.3, "PBE0-D3(BJ)": -14.7, "r²SCAN-D4": -13.8, "ωB97M(2)": -15.9, "CCSD(T)": -16.0}, "spread_across_methods_in_powers_of_ten": 2.3, "in_ωB97M-V": {"set_by": "the saddle", "ΔH_kJ_per_mol": 181, "log10_of_the_prefactor_of_exp(−ΔH/RT)_per_s": 1.2}}, "400 °C": {"log10_of_the_rate_per_s": {"ωB97M-V": -12.7, "PBE0-D3(BJ)": -12.2, "r²SCAN-D4": -11.4, "ωB97M(2)": -13.2, "CCSD(T)": -13.4}, "spread_across_methods_in_powers_of_ten": 1.9, "in_ωB97M-V": {"set_by": "the saddle", "ΔH_kJ_per_mol": 182, "log10_of_the_prefactor_of_exp(−ΔH/RT)_per_s": 1.4}}}, "species": [{"species": "SiMe3(NMe2)", "name": "(dimethylamino)trimethylsilane (DMATMS)", "formula": "C5H15NSi", "spin": "singlet", "starts_relaxed": {"by the learned potential": 24, "by DFT, until clearly higher": 1}, "in_PBE0-D3(BJ)": {"bonds_to_the_centre": [{"ligand": "Me", "count": 3, "distances_Å": {"Si–C": 1.871}, "bond_order": 0.88, "relaxed_force_constant_N_per_m": 285, "ligand's_intrinsic_charge_e": -0.3}, {"ligand": "NMe2", "count": 1, "distances_Å": {"Si–N": 1.735}, "bond_order": 0.84, "relaxed_force_constant_N_per_m": 375, "ligand's_intrinsic_charge_e": -0.37}], "angles_degrees": {"C–Si–C": [109, 110], "C–Si–N": [108, 113]}, "centre's_charge_e": {"intrinsic": 1.29, "Bader": 2.93}, "dipole_moment_D": 0.19, "highest_filled_level_eV": -6.03, "orbital_gap_eV": 5.78, "zero_point_energy_kJ_per_mol": 507.0, "entropy_at_298_K_J_per_mol_K": 431, "strongest_harmonic_infrared_bands_[cm⁻¹,km/mol]": [[854, 170], [870, 142], [1020, 134], [1271, 107], [2961, 193]], "atoms_Å": "Si 0.000 0.000 0.000; C 1.215 -1.249 -0.681; H 2.166 -0.756 -0.898; H 1.407 -2.047 0.040; H 0.869 -1.705 -1.610; C 0.744 0.875 1.477; H 1.713 1.300 1.202; H 0.903 0.184 2.307; H 0.120 1.698 1.832; C -0.365 1.272 -1.333; H -0.801 0.800 -2.217; H -1.072 2.025 -0.975; H 0.543 1.792 -1.649; C -2.029 -1.846 -0.319; N -1.422 -0.846 0.523; C -2.383 -0.205 1.385; H -1.278 -2.348 -0.930; H -2.792 -1.430 -0.996; H -2.522 -2.613 0.291; H -2.883 -0.947 2.020; H -3.170 0.328 0.828; H -1.895 0.514 2.045"}}, {"species": "H2O", "name": "water", "formula": "H2O", "smiles": "O", "spin": "singlet"}, {"species": "SiMe2(NMe2)(OH)", "name": "(dimethylamino)(hydroxy)dimethylsilane", "formula": "C4H13NOSi", "spin": "singlet", "starts_relaxed": {"by the learned potential": 32, "by DFT, until clearly higher": 2}, "in_PBE0-D3(BJ)": {"bonds_to_the_centre": [{"ligand": "Me", "count": 2, "distances_Å": {"Si–C": 1.863}, "bond_order": 0.84, "relaxed_force_constant_N_per_m": 294, "ligand's_intrinsic_charge_e": -0.32}, {"ligand": "NMe2", "count": 1, "distances_Å": {"Si–N": 1.723}, "bond_order": 0.84, "relaxed_force_constant_N_per_m": 392, "ligand's_intrinsic_charge_e": -0.36}, {"ligand": "OH", "count": 1, "distances_Å": {"Si–O": 1.658}, "bond_order": 0.77, "relaxed_force_constant_N_per_m": 434, "ligand's_intrinsic_charge_e": -0.47}], "angles_degrees": {"C–Si–C": [111], "C–Si–N": [109, 114], "C–Si–O": [103, 112], "N–Si–O": [109]}, "centre's_charge_e": {"intrinsic": 1.47, "Bader": 3.04}, "dipole_moment_D": 1.42, "highest_filled_level_eV": -6.22, "orbital_gap_eV": 5.93, "zero_point_energy_kJ_per_mol": 449.3, "entropy_at_298_K_J_per_mol_K": 424, "strongest_harmonic_infrared_bands_[cm⁻¹,km/mol]": [[886, 297], [1026, 140], [1277, 96], [2976, 187], [3021, 95]], "atoms_Å": "Si 0.000 0.000 0.000; C -1.604 0.180 -0.930; H -1.991 -0.797 -1.228; H -1.465 0.778 -1.834; H -2.364 0.665 -0.314; C 0.685 1.667 0.479; H -0.027 2.165 1.141; H 0.839 2.316 -0.387; H 1.634 1.582 1.013; C 2.309 -0.253 -1.568; N 1.213 -0.866 -0.865; C 0.942 -2.212 -1.308; H 2.505 0.749 -1.187; H 3.228 -0.841 -1.443; H 2.121 -0.172 -2.649; H 1.817 -2.857 -1.160; H 0.116 -2.643 -0.740; H 0.680 -2.255 -2.375; O -0.433 -0.888 1.331; H 0.290 -1.194 1.876"}}, {"species": "CH4", "name": "methane", "formula": "CH4", "smiles": "C", "spin": "singlet"}], "run_times": ["search over shapes, conformers and spins, with the learned potential OrbMol-v2, 4 runs (3 to 22 atoms): 13 to 69 s each on 4 vCPUs (AMD EPYC).", "PBE0-D3(BJ) relaxations and vibrations, in the DFT code, 2 runs (20 to 22 atoms): 49 to 59 s each on 8 vCPUs (AMD EPYC).", "single points in four functionals, with PBE0's charges and bond orders, in the DFT code, 3 runs (20 to 25 atoms): 59 to 95 s each on 8 vCPUs (AMD EPYC).", "PBE0-D3(BJ) relaxations and vibrations, in the DFT code, 2 runs (3 to 5 atoms): 7 s each on 4 vCPUs (AMD EPYC).", "single points in four functionals, with PBE0's charges and bond orders, in the DFT code, 2 runs (3 to 5 atoms): 13 to 14 s each on 4 vCPUs (AMD EPYC).", "CCSD(T) in a triple-zeta basis, and MP2 in a quadruple-zeta one, in the DFT code, 2 runs (20 to 22 atoms): 180 to 221 s each on 16 vCPUs (AMD EPYC).", "CCSD(T) in a triple-zeta basis, and MP2 in a quadruple-zeta one, in the DFT code, 2 runs (3 to 5 atoms): 3 to 5 s each on 4 vCPUs (AMD EPYC).", "search for the saddle point, with the learned potential OrbMol-v2 (25 atoms): 594 s on 4 vCPUs (AMD EPYC).", "PBE0-D3(BJ) saddle search and vibrations, in the DFT code (25 atoms): 81 s on 8 vCPUs (AMD EPYC).", "CCSD(T) in a triple-zeta basis, and MP2 in a quadruple-zeta one, in the DFT code (25 atoms): 235 s on 32 vCPUs (AMD EPYC)."]}